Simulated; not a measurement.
{"formula": "Na3Sc2IrO6", "space_group": "C2/m", "property": "Bader charges", "method": {"name": "r²SCAN, with Bader's analysis of the density", "program": "our DFT code", "known_error": "In our tests on over 100 crystals, our DFT code's and VASP's mean charges of an element differed by 0.01 e in the median, and by about 0.3 e at most, in perchlorates, where our DFT code's match a calculation with all the electrons."}, "notes": ["A Bader charge is not an oxidation state: in a salt it's usually smaller, and in an alloy it also counts how the atoms share the space.", "Our own script averages the atoms' charges, and gives any maximum of the density on a bond between two like atoms of a non-metal or metalloid to those atoms.", "The values leave out spin–orbit coupling.", "The remaining notes are on the crystal's structure and ground state.", "In our tests on compounds of Rh, Ir, Pd, Pt or Au with oxygen or a halogen, the gap in r²SCAN was typically 30 to 50% narrower than HSE06's, which may itself be too wide.", "With spin–orbit coupling a gap in r²SCAN is usually too narrow, so it needn't be nearer the real one than the gap without."], "structure": {"cell": {"a": 5.374, "b": 9.295, "c": 5.699, "beta": 108.21}, "sites": [["Na", "2a", 0, 0, 0], ["Na", "4g", 0, 0.3377, 0], ["Sc", "4h", 0, 0.167, 0.5], ["Ir", "2d", 0, 0.5, 0.5], ["O", "4i", 0.2353, 0, 0.7098], ["O", "8j", 0.2373, 0.3329, 0.7109]], "relaxed_in": "r²SCAN", "starting_structure": "a calculated one, made by putting other elements into a structure from the Materials Project or the Crystallography Open Database and relaxing it with the learned potential PET-OMat"}, "values": {"mean_charges_e": {"Na": 0.87, "Sc": 2.05, "Ir": 1.25, "O": -1.32}, "mean_basin_volumes_Å3": {"Na": 7.7, "Sc": 8.2, "Ir": 14.4, "O": 13.6}}, "ground_state": {"method": "r²SCAN", "program": "our DFT code", "energy_above_hull_meV_per_atom": 23, "magnetic_order": "none"}, "run_times": {"this_property": ["Our DFT code, r²SCAN single point with Bader charges (12 atoms, 294 k-points): 21 s on 4 vCPUs (Intel Xeon)."]}}